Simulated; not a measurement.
{"formula": "Y4Cu6MnS10", "space_group": "P-1", "property": "electric field gradients and quadrupole couplings", "method": {"name": "r²SCAN", "program": "dft", "known_error": "In our tests on 74 crystals, none a known magnet or with a U, 83 quadrupole couplings lay typically 10% from the measured ones, but small ones can be far off, and in four salts with nearly degenerate d orbitals Fe's Mössbauer splittings were mostly 1.6 to 3 times too large."}, "notes": ["The gradients are for atoms at rest. Vzz is the tensor's principal value of largest size. A coupling is the size of eQVzz/h, for the isotope's tabulated quadrupole moment Q (Stone, IAEA, INDC(NDS)-0833, 2021). A site's number counts its element's sites in the structure's order.", "The gradients are those of the magnetic state, whose order, uneven filling of the orbitals or slight distortion can give a site a gradient or an asymmetry that the structure's symmetry forbids. Where it makes a site's atoms differ, the largest is given. An NQR line leaves out the hyperfine field of that order, which would split it.", "The remaining notes are on the crystal's structure and ground state.", "r²SCAN can choose the wrong magnetic order, or give one to a crystal that really has none."], "caution": "Some of these results are doubtful; see the notes after them.", "structure": {"cell": {"a": 6.428, "b": 7.026, "c": 8.669, "alpha": 83.98, "beta": 74.39, "gamma": 89.97}, "sites": [["Y", "2i", 0.2252, 0.4301, 0.6668], ["Y", "2i", 0.4293, 0.0866, 0.257], ["Cu", "2i", 0.0687, 0.842, 0.5497], ["Cu", "2i", 0.1494, 0.3949, 0.0727], ["Cu", "2i", 0.2785, 0.6939, 0.1546], ["Mn", "1a", 0, 0, 0], ["S", "2i", 0.0293, 0.9075, 0.283], ["S", "2i", 0.1773, 0.4055, 0.3344], ["S", "2i", 0.2093, 0.6879, 0.9035], ["S", "2i", 0.3676, 0.198, 0.9174], ["S", "2i", 0.4276, 0.7711, 0.5006]], "relaxed_in": "r²SCAN", "starting_structure": "a guess, made by putting other elements into another crystal's structure, and relaxing or resizing it with learned potentials"}, "values": {"sites": {"Y1": {"Vzz_1e21_V_per_m2": -4.24, "asymmetry": 0.83}, "Y2": {"Vzz_1e21_V_per_m2": -4.62, "asymmetry": 0.92}, "Cu1": {"Vzz_1e21_V_per_m2": -0.76, "asymmetry": 0.53, "Vzz_axis": "at 40° to its shortest bond (to S)", "isotope": "63Cu", "quadrupole_coupling_size_MHz": 4.07, "highest_NQR_line_MHz": 2.13}, "Cu2": {"Vzz_1e21_V_per_m2": -1.63, "asymmetry": 0.44, "Vzz_axis": "at 79° to its shortest bond (to S)", "isotope": "63Cu", "quadrupole_coupling_size_MHz": 8.68, "highest_NQR_line_MHz": 4.48}, "Cu3": {"Vzz_1e21_V_per_m2": -1.58, "asymmetry": 0.67, "Vzz_axis": "at 89° to its shortest bond (to S)", "isotope": "63Cu", "quadrupole_coupling_size_MHz": 8.39, "highest_NQR_line_MHz": 4.49}, "Mn": {"Vzz_1e21_V_per_m2": -2.3, "asymmetry": 0.24, "isotope": "55Mn", "quadrupole_coupling_size_MHz": 18.4, "highest_NQR_line_MHz": 5.45}, "S1": {"Vzz_1e21_V_per_m2": 6.65, "asymmetry": 0.19, "isotope": "33S", "quadrupole_coupling_size_MHz": 11.2, "highest_NQR_line_MHz": 5.61}, "S2": {"Vzz_1e21_V_per_m2": 5.73, "asymmetry": 0.51, "isotope": "33S", "quadrupole_coupling_size_MHz": 9.62, "highest_NQR_line_MHz": 5.02}, "S3": {"Vzz_1e21_V_per_m2": -2.03, "asymmetry": 0.4, "isotope": "33S", "quadrupole_coupling_size_MHz": 3.4, "highest_NQR_line_MHz": 1.75}, "S4": {"Vzz_1e21_V_per_m2": 3.83, "asymmetry": 0.38, "isotope": "33S", "quadrupole_coupling_size_MHz": 6.43, "highest_NQR_line_MHz": 3.3}, "S5": {"Vzz_1e21_V_per_m2": 4.05, "asymmetry": 0.82, "isotope": "33S", "quadrupole_coupling_size_MHz": 6.79, "highest_NQR_line_MHz": 3.75}}}, "ground_state": {"method": "r²SCAN", "program": "dft", "energy_above_hull_meV_per_atom": 24, "magnetic_order": "antiferromagnetic"}, "notes_on_the_results": {"notes": ["By Löwdin's projections, Cu1's d orbitals hold 9.78 electrons, and dxy + dx²−y² − (dxz + dyz)/2 − dz² is +0.01, with z along the axis of Vzz; Cu2's d orbitals hold 9.79 electrons, and dxy + dx²−y² − (dxz + dyz)/2 − dz² is −0.04, with z along the axis of Vzz; Cu3's d orbitals hold 9.79 electrons, and dxy + dx²−y² − (dxz + dyz)/2 − dz² is −0.02, with z along the axis of Vzz. These counts move charge from anions to cations, so they compare only between sites with like neighbours, and to about 0.03 electron. A positive imbalance makes Vzz more positive, but uneven p orbitals, which aren't counted, often outweigh it.", "Where the asymmetry is near 1, Vzz's sign and axis say little.", "The remaining notes are on the crystal's structure and ground state.", "Without a U, the gap in r²SCAN of a compound with moments on an open d shell can be several times too narrow."]}, "run_times": {"this_property": ["r²SCAN single point with electric field gradients (42 atoms, 60 k-points, spin-polarised): 3.0 min on 16 vCPUs (AMD EPYC).", "r²SCAN single point (42 atoms, 60 k-points, spin-polarised): 3.2 min on 16 vCPUs (AMD EPYC).", "Together these used 1.7 vCPU-hours."]}}